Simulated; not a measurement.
{"formula": "CsRbGa2H8", "space_group": "R-3m", "property": "spin–orbit splittings at the band edges", "method": {"name": "r²SCAN with spin–orbit coupling", "program": "dft", "known_error": "In our tests on 11 semiconductors with no atom heavier than tellurium, r²SCAN's split-off energies were typically 5% under the measured ones (in Carrier and Wei, arXiv:cond-mat/0403409), while its gaps are usually too narrow, and its spin splittings have had only one test against measurement (Sakano et al., arXiv:1205.3005)."}, "notes": ["The bands, and so the gap, were made self-consistent with spin–orbit coupling, with no atom moved.", "The crystal has an inversion, which with time reversal keeps every level twofold, so no band's spins are split.", "Coordinates of k are in the reciprocal axes of the conventional cell.", "The remaining notes are on the crystal's structure and ground state.", "The gap in r²SCAN is typically 20 to 30% too narrow, by our tests."], "values": {"r²SCAN_gap_without_the_coupling_eV": 5.0, "r²SCAN_gap_with_the_coupling_eV": 4.97, "valence_top_at": "Γ", "conduction_bottom_at": "zone-boundary point k = (0, 0.5, 1)", "valence_split_off_energy_eV": 0.087, "valence_spin_splitting_meV": 0, "valence_spin_splitting_coefficient_α_eV_Å": 0, "conduction_spin_splitting_meV": 0, "conduction_spin_splitting_coefficient_α_eV_Å": 0}, "structure": {"cell": {"a": 5.531, "c": 25.544}, "sites": [["Cs", "3a", 0, 0, 0], ["Rb", "3b", 0, 0, 0.5], ["Ga", "6c", 0, 0, 0.2478], ["H", "6c", 0, 0, 0.3102], ["H", "18h", 0.1562, 0.8438, 0.7725]], "relaxed_in": "r²SCAN", "starting_structure": "a calculated one from the Alexandria database"}, "ground_state": {"method": "r²SCAN", "program": "dft", "energy_above_hull_meV_per_atom": 10, "magnetic_order": "none"}, "notes_on_the_results": {"notes": ["Without the coupling, the valence edge at Γ has three levels within 166 meV. With it, the second pair of levels there lies 54 meV lower than the first, and the third 204 meV lower. That fits one threefold level which the crystal field has split, with a split-off energy of 87 meV, though the levels' orbitals weren't examined.", "Without the coupling, the conduction edge isn't a threefold level that lies clear of the other bands, so it gets no split-off energy."]}, "run_times": {"this_property": ["r²SCAN+SOC single point with band energies (12 atoms, 49 k-points, with a search for the band edges over many further k-points): 6 s on 16 vCPUs (AMD EPYC)."]}}